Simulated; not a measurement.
{"material": "amorphous Ge₄₃Te₃₆S₂₁", "family": "selector and phase-change alloys", "design": {"base": "Ge", "second": "S", "second_percent": 21, "third": "Te", "third_percent": 36, "fourth": null, "fourth_percent": 0}, "nominal_atomic_percent": {"Ge": 43.0, "S": 21.0, "Te": 36.0}, "method": "A learned potential (a NEP) cooled 6 melts of about 100 atoms (starting temperature 1200 K) at 0.7 to 2.1 K/ps, under 0.3 GPa, and another, PET-MAD, annealed them. r²SCAN+rVV10 then relaxed each glass's atoms and volume at 0 K. The melts were cooled under a load, which was chosen to bring six trial glasses near their measured densities. So fast a quench leaves more disorder than a real glass has, and the composition may really crystallise or unmix. The cells were relaxed in r²SCAN+rVV10 at one k-point, without spin, first by VASP and then more tightly by our DFT code, which moved a cell's atoms by up to 0.11 Å. The density, the neighbours, the spectrum and HSE06's levels are our DFT code's, of the cells as it left them. The moduli, the formation energy and any dielectric constant are VASP's, of the cells as VASP had left them. A cell counts as relaxed if no force is over 0.15 eV/Å. A learned potential proposes how the ions follow a strain or a field, and directions in which it slides are pinned. That can leave one cell's modulus a fifth too high. The moduli are Voigt's averages, an upper bound. Neighbours are counted within 0.4 Å of the sum of their covalent radii but not across four-membered rings, and their means are over the atoms. The mean bond length averages each kind of bond's median. The formation energy is from the elements' crystals and molecules, whose runs had their own cutoff and k-meshes, with no correction. The electrons' responses are plain r²SCAN's. The spectrum is our DFT code's, of independent electrons on a 2×2×2 mesh, with the empty bands raised by HSE06's shift. Tauc's line is fitted where α is 100,000 to 400,000 per cm. The index is at 1550 nm, from that spectrum alone. The index leaves out the defects' absorption, below the Tauc gap or under 0.25 eV in r²SCAN. From that cut up to the foot of the range of Tauc's fit, or to 0.2 eV above the cut if that is higher, ε₂ is capped by a curve of Tauc's form, (1 − cut/E)², which is scaled to meet the spectrum there, so that ε₂ falls to zero with no step. That shape is a choice. The index's standard error holds the cut and the cap still. A nearly gapless cell's index can be a fifth from the others'. In plain r²SCAN the mean gap of the cells is 0.52 eV at Γ, but 0.38 eV on the spectrum's mesh, so a gap at Γ can overstate a cell's band gap.", "check_against_measurements": {"summary": "Against measurements on chalcogenide films and glasses, this method's mean error, and its root-mean-square error in a change, were: density 3% low and 4% (32 cases, and 1 with no value); Young's modulus 14% low and 20% (32 cases); index 7% high and 11% (18 cases); dielectric constant κ 4% high and 24% (8 cases, and 2 with no value); Tauc gap 22% low and 29% (27 cases). Over amorphous materials of all sorts, they were 1% high and 2% for 50 bond lengths, and 1% high and 13% for 53 coordination numbers. Between like materials the Tauc gap did no better than predicting no change. There were too few cases to judge dielectric constant κ. No formation energy or thermal conductivity was compared. The check didn't have the cap on the spectrum, or our DFT code's relaxation, spectra and levels, so the errors with those are untested.", "properties": {"density": {"bar": "met", "least_change_taken_as_resolved": "10%"}, "Young's modulus": {"bar": "missed, with an error in a change of 20%, against a bar of 13% and 44% for predicting no change", "least_change_taken_as_resolved": "22%"}, "refractive index": {"bar": "missed, with an error in a change of 11%, against a bar of 3.5% and 22% for predicting no change", "least_change_taken_as_resolved": "13%"}, "mean bond length": {"bar": "missed, with an error in a change of 2.7% among films, against a bar of 2% and 22% for predicting no change", "least_change_taken_as_resolved": "4%"}, "mean coordination number": {"bar": "missed, with an error in a change of 13% (15% among films), against a bar of 10% and 69% for predicting no change", "least_change_taken_as_resolved": "17%"}}, "failed": {"Tauc gap, between like materials": "an error in a change of 29%, against a bar of 9% and 24% for predicting no change"}}, "density_g_per_cm3": {"mean": 4.769, "standard_error": 0.021, "cells": 6}, "youngs_modulus_gpa": null, "refractive_index": {"mean": 3.715, "standard_error": 0.068, "cells": 6}, "static_dielectric_constant": {"mean": 21.161, "standard_error": 0.064, "cells": 2}, "tauc_gap_ev": {"mean": 0.719, "standard_error": 0.035, "cells": 6}, "mean_coordination": {"mean": 2.83, "standard_error": 0.009, "cells": 6}, "mean_bond_length_angstrom": {"mean": 2.538, "standard_error": 0.006, "cells": 6}, "formation_energy_ev_per_atom": {"mean": -0.045, "standard_error": 0.005, "cells": 6}, "reuss_lower_bound_on_youngs_modulus_gpa": null, "neighbours": {"Ge": {"Ge": {"number": 0.512, "median_distance_angstrom": 2.545}, "S": {"number": 1.081, "median_distance_angstrom": 2.29}, "Te": {"number": 1.915, "median_distance_angstrom": 2.672}}, "S": {"Ge": {"number": 2.214, "median_distance_angstrom": 2.29}}, "Te": {"Ge": {"number": 2.287, "median_distance_angstrom": 2.672}, "Te": {"number": 0.093, "median_distance_angstrom": 2.803}}}, "spectrum": {"note": "Near and below the gap it includes the defect states that so fast a quench leaves. There one cell's transition can dominate, and so coarse a mesh can exaggerate it.", "photon_energy_ev": [0.2, 0.7, 1.2, 1.7, 2.2, 2.7, 3.2, 3.7], "epsilon_2": [0.0, 1.518, 3.772, 6.878, 8.797, 10.571, 11.842, 12.289]}, "each_cells_hse06_gap_between_levels_at_gamma_ev": [0.441, 1.03, 0.59, 0.996, 0.917, 0.758], "hse06_shift_of_the_spectrum_ev": 0.336, "each_cells_refractive_index": [3.751, 3.581, 3.741, 3.668, 3.536, 3.995], "notes_on_the_results": {"why_null": "Values of youngs_modulus_gpa and reuss_lower_bound_on_youngs_modulus_gpa that aren't known to be sound are left out.", "remarks": ["1 of the 6 melts showed Bragg peaks at first, and ended amorphous only when cooled again, faster.", "Cell 1 gave no response to a field. As VASP had left it, its gap in r²SCAN is under 0.25 eV, which is too narrow for a finite field.", "Cell 3 gave no response to a field. As VASP had left it, its gap in r²SCAN is under 0.25 eV on the spectrum's finer mesh, which is too narrow for a finite field, and its response is left out.", "HSE06's highest filled and lowest empty levels at Γ may be a defect's.", "HSE06's shift is how much further apart it puts the six levels on each side of the gap, on average, than r²SCAN does.", "Tauc's line is fitted to the cells' mean r²SCAN spectrum of independent electrons, raised by HSE06's shift, where α is 100,000 to 400,000 cm⁻¹.", "The cells that have a spectrum have a mean density of 4.769 g/cm³.", "These cells' mean spectrum absorbs at the index's wavelength (α is about 20,000 cm⁻¹, before any cap), so that figure is the real part.", "The index depends on the place and the shape of its cut. With a linear ramp from 0.2 eV below the cut to 0.2 eV above it, in place of the cap, it would be 3.773."]}, "run_times": ["melt and quench on a learned NEP in LAMMPS, and an anneal on PET-MAD-S 1.6, 6 runs (100 atoms): 740 to 1,428 s each on 4 vCPUs (AMD EPYC, Intel Xeon).", "r²SCAN+rVV10 relaxation in our DFT code, 6 runs (100 atoms): 47 to 97 s each on 8 vCPUs (AMD EPYC).", "r²SCAN optical spectrum and HSE06 levels in our DFT code, 6 runs (100 atoms): 101 to 163 s each on 16 vCPUs (AMD EPYC, Intel Xeon)."]}